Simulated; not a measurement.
{"what": "Modifying a surface, as before an etch: added N, on bare Si(100), with buckled dimers (p(2×2))", "coverage": "8 N atoms in the cell, which is 6.8 per nm², or 1 for each (1×1) cell of the unreconstructed face", "series": "The coverage changes, through 2, 4, 8, 12 and 16 in the cell.", "method": "Plane-wave PAW DFT in our DFT code, with a smooth cutoff centred on 570 eV, a Γ-centred 3×3 mesh, a dipole correction, and Gaussian smearing of 0.02 eV, extrapolated to zero. Slabs and gases were relaxed in r²SCAN+rVV10. RPBE, rev-vdW-DF2 and HSE06 are single points on the r²SCAN+rVV10 structures and lattice, and of those only rev-vdW-DF2 has dispersion. The cell keeps the untreated lattice, so a modified layer can be strained. Energies have no zero-point, thermal or spin–orbit terms, and none is a barrier. Each slab's energy had a search for lower electronic states, spin-polarised ones included (a lighter one in HSE06). Each gas is the lowest of a few shapes, in each functional's own lowest spin, which needn't be the measured ground state.", "starting_surface": "H₁₆Si₅₆, over 118.2 Å². The slab was cut from the bulk crystal, with 7 atomic layers and an H-capped back. The lowest 2 layers and their H are held. The p(2×2) buckling stands in for the real face's closely related c(4×2).", "search": "Basin hopping with short anneals, on the learned potentials PET-MAD-XS and PET-MAD-S (1.6), which have no spin, tried 9,444 structures, with the added atoms on the surface, in its bonds and beneath it. From the lowest, 200 more were tried on another learned potential. The lowest structures on like materials and at a neighbouring coverage (after a further search) were also tried here, first on a learned potential. The structure shown was missed by this coverage's own search, and made from the lowest on a material with other elements of the same groups. The surface's own atoms could move, but none was added or lost. A structure didn't count if a molecule had come off, if two like added atoms had bonded, if one lay among the held atoms, or if it stood over 6 Å above the starting top. DFT calculated 21 of them and relaxed 16, with PET-MAD-S choosing the optimiser's steps. DFT ranked them without spin, apart from the few that had a search for lower states, and then tried 6 of the others again with spin. The lowest in this cell needn't be the real surface's form, nor one that it can reach.", "known_errors": "This kind's check against measurements passed for structures, and missed for energies and levels. In r²SCAN+rVV10, 25 bond lengths of adatoms on metals, Si and Ge were off by a mean 1.3% (0.03 Å), and the commonest site was right in all 30 layers, though for I on Ni(100) the lowest structure was a rebuilt one, and not the measured overlayer. It overbound H, O, Cl and I on metals by a mean 12% of the bond to the free atom (0.41 eV in 14 cases, against a mark of 8%), and by 28% in the four with a halogen. On those 14, rev-vdW-DF2 erred by 12% and RPBE by 5%. They take the lowest calculated coverage, which can be below the measured one. In r²SCAN+rVV10, eight changes of a work function, ionisation energy or electron affinity were off by a mean 38% (0.51 eV, against a mark of 25%), and 11 of 12 measured signs were right. The largest error was 87% (2.6 eV), for O on diamond, where the search found a rebuilt layer that the real surface needn't have. No binding energy was checked on a semiconductor. Against nine measured enthalpies of reactions among main-group gases, the bare electronic energies were off by a mean 2% (0.16 eV) in r²SCAN+rVV10, 8% in RPBE, 5% in rev-vdW-DF2 and 2% in HSE06. Against four of tungsten's fluorides, which also lack spin–orbit coupling, r²SCAN+rVV10 overbound by a mean 7% (0.9 eV). Removal energies haven't been checked against measurements, and aren't etch rates. They can jump by several eV between coverages, with how well the hole heals. Of about 1,600 whose remaining atoms another calculation also reached, a fifth were over 10% lower with the rest in its lowest known form. RPBE's removal energies can be far below the others'. In one test each on Si, TiN and HfO₂, relaxing the slabs in RPBE at its own volume raised them by 1, 5 and 19% (up to 0.65 eV), which closed under a fifth of that difference. A second search, twice as hard and from another seed, ended over 0.05 eV a cell above or below the first in 3 of 78 plain overlayers, and in 33 of 76 rebuilt layers. Those 33 differed by a median 3% of the mean reaction energy (0.04 eV), and four by over 10%. On the same structures and one k-point, VASP differed from our DFT code by a mean 0.7% in both 173 reaction energies (0.01 eV) and 100 removal energies (0.03 eV). Lower structures can still have been missed. A rebuilt layer's shift of levels depends on the structure that its search ended in, which all the methods share. In 76 such layers a second search moved it by a mean 22% (0.24 eV) in r²SCAN+rVV10, and by up to 2 eV, with a change of sign. It moved 78 plain overlayers' shifts by a mean 4%, and seven of those by 0.05 to 0.5 eV.", "lowest_structure_in_r²SCAN+rVV10": "Back bonds broken in the cell: 17. Added atoms that lie beneath a neighbour: 8. Atoms other than H, N, O, S and halogens that lie over 1.2 Å from the starting places that they best match: 5 Si (up to 5.2 Å; 1 lifted by over 1.5 Å, and at most 2.0). New bonds among the surface's own atoms: 5 Si–Si.", "reaction_energies_eV (negative is downhill)": [{"reaction": "1/2 N₂(g) → N(surface)", "mean_from_the_starting_surface": {"r²SCAN+rVV10": -1.42, "RPBE": -0.83, "rev-vdW-DF2": -1.3, "HSE06": -1.21}, "methods_on_its_sign": "they agree", "mean_from_4_to_8_in_the_cell": {"r²SCAN+rVV10": -1.39, "RPBE": -0.81, "rev-vdW-DF2": -1.3, "HSE06": -1.21}}, {"reaction": "N(g) → N(surface)", "mean_from_the_starting_surface": {"r²SCAN+rVV10": -6.21, "RPBE": -5.89, "rev-vdW-DF2": -6.45, "HSE06": -6.11}, "methods_on_its_sign": "they agree"}, {"reaction": "NH₃(g) → N(surface) + 3/2 H₂(g)", "mean_from_the_starting_surface": {"r²SCAN+rVV10": -0.42, "RPBE": -0.02, "rev-vdW-DF2": -0.46, "HSE06": -0.1}, "methods_on_its_sign": "too near zero to tell"}], "taking_off_an_atom": {"about": "The energy to take one atom of the surface into the gas, alone or with ligands from within 5 Å. PET-MAD-S ranked up to 12 unlike atoms that have enough within that reach, mostly with only their own and the nearest others, and DFT relaxed what the easiest of those left behind. That had no further search, so each value is an upper bound on its reaction's energy in this cell. A lone atom was taken from a modified site. Bonds and moves are net changes, since a like atom can drop into the hole. Only these products were tried.", "from_this_surface": [{"leaves_as": "Si(g)", "its_unpaired_electrons_in_r²SCAN+rVV10": 2, "energy_eV": {"r²SCAN+rVV10": 5.52, "RPBE": 5.01, "rev-vdW-DF2": 5.48, "HSE06": 5.29}, "methods_on_the_sign": "they agree", "bonds_cut": {"Si–Si": 3}, "net_bonds_gained_by_the_rest": {"Si–Si": 1}, "atoms_tried": 10, "largest_move_of_the_rest_Å": 0.74, "with_the_rest_in_its_lowest_known_form": {"about": "Another calculation reached a lower structure of the remaining atoms, by taking Si off the surface with added N (8 in the cell), in another structure of that surface. Getting there from this one may take several hops, which weren't calculated.", "energy_eV": {"r²SCAN+rVV10": 5.22, "RPBE": 4.57, "rev-vdW-DF2": 5.43, "HSE06": 4.95}}}], "from_the_starting_surface": [{"leaves_as": "Si(g)", "its_unpaired_electrons_in_r²SCAN+rVV10": 2, "energy_eV": {"r²SCAN+rVV10": 6.2, "RPBE": 5.56, "rev-vdW-DF2": 5.83, "HSE06": 6.2}, "methods_on_the_sign": "they agree", "bonds_cut": {"Si–Si": 3}, "atoms_tried": 4, "largest_move_of_the_rest_Å": 0.83}]}, "the_modified_layer": {"about": "All in r²SCAN+rVV10, as means over each group. For the surface's own atoms, two numbers are the values before and after the modification. Bonds are judged by distance. A back bond joins two of the starting surface's atoms, other than H and terminal groups, and counts as broken once it's 25% longer or another atom has gone into it. ICOHP (more negative for a stronger covalent bond, and not a bond energy) and the bond order ICOBI come from our DFT code's own, still provisional projection, and compare only between bonds of the same elements. Bader's charges are left out where their basins are in doubt. Löwdin's depend on the projection, and show only trends.", "added_atoms": [{"atoms": "8 N, bonded to 3 Si, with at least one of those over 0.6 Å above it", "height_over_those_Å": 0.14, "Bader_charge_e": -2.34, "Löwdin_charge_e": -0.93, "N–Si": {"length_Å": 1.77, "range_Å": [1.7, 1.84], "ICOHP_eV": -7.39, "ICOBI": 0.83}}], "lowest_and_highest_added_atom_over_the_starting_top_Å": [-1.96, 0.59], "mean_distance_to_the_nearest_like_added_atom_Å": {"N": 2.64}, "the_surface's_atoms": [{"atoms": "8 Si, bonded to 1 N of the added atoms", "rise_Å": 0.04, "Bader_charge_e": [-0.09, 0.74], "change_of_Löwdin_charge_e": 0.35, "back_bonds_an_atom": {"before": 3.8, "kept": 2.6, "broken": 1.1, "new": {"Si": 0.2}}, "kept_back_bonds": {"to": "Si", "length_Å": [2.364, 2.371], "ICOHP_eV": [-5.33, -5.38], "ICOBI": [0.892, 0.865]}}, {"atoms": "1 Si, bonded to 2 N of the added atoms", "rise_Å": 0.9, "Bader_charge_e": [0.32, 1.54], "change_of_Löwdin_charge_e": 0.82, "back_bonds_an_atom": {"before": 3.0, "kept": 0.0, "broken": 3.0}}, {"atoms": "1 lifted Si, bonded to 2 N of the added atoms", "rise_Å": 1.98, "Bader_charge_e": [-0.35, 1.57], "change_of_Löwdin_charge_e": 0.49, "back_bonds_an_atom": {"before": 3.0, "kept": 0.0, "broken": 3.0}}, {"atoms": "4 Si, bonded to 3 N of the added atoms", "rise_Å": 0.38, "Bader_charge_e": [0.0, 2.38], "change_of_Löwdin_charge_e": 1.12, "back_bonds_an_atom": {"before": 3.5, "kept": 0.5, "broken": 3.0, "new": {"Si": 0.5}}, "kept_back_bonds": {"to": "Si", "length_Å": [2.386, 2.358], "ICOHP_eV": [-5.33, -5.47], "ICOBI": [0.906, 0.808]}}], "broken_back_bonds_in_the_cell": 17}, "levels_eV": {"about": "The edges are the highest filled and lowest empty levels on the mesh, from the vacuum over the top face. The whole slab's are often states of its untreated back, so the upper half's take only levels with a third or more of their weight above about the starting slab's middle, and can jump by 1 eV or more as a level crosses that share. They are a thin slab's, which may be surface states, and aren't the bulk's ionisation energy or electron affinity.", "edges": {"r²SCAN+rVV10": {"before": {"whole_slab": [-5.34, -4.99], "upper_half": [-5.34, -4.99]}, "after": {"whole_slab": [-5.07, -4.74], "upper_half": [-5.07, -4.74]}}, "HSE06": {"before": {"whole_slab": [-5.5, -4.79], "upper_half": [-5.5, -4.79]}, "after": {"whole_slab": [-5.14, -4.53], "upper_half": [-5.14, -4.53]}}}, "rise_of_the_vacuum_level_over_the_held_atoms'_potential": {"r²SCAN+rVV10": -0.1, "RPBE": -0.07, "rev-vdW-DF2": -0.06, "HSE06": -0.15}}, "other_structures": {"others_that_r²SCAN+rVV10_relaxed_to_within_0.01_to_0.2_eV_a_cell": 2, "some_with_other_sites_or_bonds (which needn't be the next lowest)": [{"r²SCAN+rVV10_energy_above_this_one_eV_a_cell": 0.1, "added_atoms": "4 N bonded to 3 Si; 3 N bonded to 3 Si, with at least one of those over 0.6 Å above it; 1 N bonded to 2 Si. Broken bonds of the surface's own: 18. New ones: 8."}, {"r²SCAN+rVV10_energy_above_this_one_eV_a_cell": 0.13, "added_atoms": "3 N bonded to 3 Si; 3 N bonded to 3 Si, with at least one of those over 0.6 Å above it; 2 N bonded to 2 Si. Broken bonds of the surface's own: 11."}, {"r²SCAN+rVV10_energy_above_this_one_eV_a_cell": 0.42, "added_atoms": "6 N bonded to 3 Si, with at least one of those over 0.6 Å above it; 2 N bonded to 3 Si. Broken bonds of the surface's own: 12. New ones: 1."}]}, "structure": {"about": "Relaxed in r²SCAN+rVV10, in Cartesian Å, and without its 40 deepest atoms.", "cell": [[10.872, 0.0, 0.0], [0.0, 10.872, 0.0], [0.0, 0.0, 29.0]], "added": ["N 5.52 1.34 11.81", "N 6.76 6.60 11.43", "N 5.87 9.60 11.41", "N 4.12 5.66 11.02", "N 7.88 0.74 10.53", "N 6.18 3.27 10.45", "N 7.23 8.84 9.52", "N 4.07 1.57 9.26"], "others": ["Si 4.97 10.63 12.47", "Si 8.74 3.72 12.19", "Si 5.58 5.45 12.12", "Si 7.11 2.08 11.39", "Si 3.17 4.25 10.91", "Si 10.36 2.85 10.88", "Si 8.22 5.71 10.83", "Si 4.70 2.39 10.68", "Si 6.13 8.04 10.64", "Si 6.70 10.41 10.07", "Si 0.76 8.89 10.06", "Si 1.25 3.89 9.71", "Si 4.30 6.89 9.69", "Si 9.89 7.03 9.65", "Si 9.33 1.22 9.61", "Si 7.03 4.28 9.32", "Si 2.56 8.12 8.60", "Si 10.80 10.59 8.53", "Si 5.18 0.37 8.48", "Si 2.83 2.53 8.39", "Si 8.22 8.07 8.32", "Si 0.10 5.43 8.31", "Si 5.44 5.52 8.15", "Si 8.29 2.74 8.12", "Si 4.00 9.54 7.22", "Si 1.29 1.20 7.14", "Si 1.44 6.80 7.00", "Si 4.02 4.06 6.98", "Si 6.73 1.39 6.97", "Si 9.46 9.51 6.96", "Si 9.64 4.11 6.89", "Si 6.84 6.83 6.88"]}, "run_times": ["r²SCAN+rVV10 relaxation of the starting surface in our DFT code, with other functionals' single points (72 atoms): 426 s on 16 vCPUs (AMD EPYC).", "r²SCAN+rVV10 relaxations of a gas in our DFT code, with other functionals' single points, 5 runs (1 to 4 atoms): 29 to 470 s each on 8 vCPUs (AMD EPYC, Intel Xeon).", "r²SCAN+rVV10 relaxations with the treatment undone, in our DFT code (72 atoms): 233 s on 16 vCPUs (AMD EPYC 9755).", "r²SCAN+rVV10 relaxations of the surfaces that products leave behind, in our DFT code, with other functionals' single points, 2 runs (71 to 79 atoms): 1,084 to 5,617 s each on 16 vCPUs (AMD EPYC, AMD EPYC 9755).", "HSE06 single points in our DFT code, from r²SCAN+rVV10's states (71 atoms): 52 s on one H200.", "basin hopping on the learned potentials PET-MAD-XS and PET-MAD-S (1.6), 4 runs (80 atoms): 1,131 to 1,402 s each on 16 vCPUs (AMD EPYC, Intel Xeon).", "random changes to structures, with no calculation: 5 s on 4 vCPUs (Intel Xeon).", "relaxations with a learned potential, and not DFT, 4 runs (80 atoms): 1 to 16 s each on one shared H100.", "r²SCAN+rVV10 relaxations of a coverage's candidates in our DFT code, with other functionals' single points, 4 runs (80 atoms): 926 to 4,417 s each on 16 vCPUs (AMD EPYC, AMD EPYC 9755, Intel Xeon 6975P-C).", "HSE06 single points in our DFT code, from r²SCAN+rVV10's states (80 atoms): 63 s on one H100."]}